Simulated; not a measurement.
{"formula": "MgCd2ZnSe4", "space_group": "I-4", "property": "Seebeck coefficient against doping and temperature", "of": {"carriers": "holes"}, "method": {"name": "Boltzmann equation at a constant relaxation time, on HSE06's bands with spin–orbit coupling, as our own script fitted them to its levels and r²SCAN's", "program": "The DFT code and BoltzTraP2 26.3.1"}, "notes": ["BoltzTraP2 interpolated the bands from 141 k-points that symmetry leaves distinct, and misses further points near the edges by about 1 meV.", "Each mass is that of one parabolic band with as many holes and the same conductivity or Seebeck coefficient.", "The values without an axis are for grains of all orientations side by side.", "While one sign of carrier conducts, the coefficient depends on how the relaxation time changes with energy, and not on its length. The second set of values has scattering in proportion to the density of states, which in doped crystals missed measurements by more, nearly always falling short, and sometimes had the wrong sign.", "Doping only moves the Fermi level in the static crystal's bands, which is crude at 10²¹ per cm³. Phonon drag and polarons are left out, and whether the crystal can be so doped or so heated isn't calculated.", "The remaining notes are on the crystal's structure and ground state.", "The gap in r²SCAN+rVV10 is typically 20 to 30% too narrow, by our tests."], "caution": "Some of these results are doubtful; see the notes after them.", "structure": {"cell": {"a": 5.946, "c": 11.843}, "sites": [["Mg", "2a", 0, 0, 0], ["Cd", "2b", 0, 0, 0.5], ["Cd", "2c", 0, 0.5, 0.25], ["Zn", "2d", 0, 0.5, 0.75], ["Se", "8g", 0.2299, 0.2579, 0.8716]], "relaxed_in": "r²SCAN+rVV10", "starting_structure": "a calculated one from the Open Quantum Materials Database"}, "values": {"net_doping_per_cm3": [1e+18, 1e+19, 1e+20, 1e+21], "seebeck_coefficient_microvolt_per_K": {"300 K": [524, 328, 150, 49], "600 K": [626, 429, 239, 97], "900 K": [691, 493, 300, 137]}, "seebeck_coefficient_with_scattering_by_density_of_states_microvolt_per_K": {"300 K": [456, 264, 101, 19], "600 K": [557, 360, 174, 45], "900 K": [616, 418, 226, 72]}, "seebeck_coefficient_by_axis_microvolt_per_K": {"a": {"300 K": [524, 328, 150, 50], "600 K": [626, 429, 239, 97], "900 K": [691, 493, 300, 136]}, "c": {"300 K": [524, 328, 151, 49], "600 K": [626, 429, 239, 97], "900 K": [692, 494, 300, 138]}}, "conductivity_over_relaxation_time_1e18_per_ohm_m_s": {"300 K": [0.033, 0.33, 3.2, 27], "600 K": [0.031, 0.31, 3.0, 26], "900 K": [0.029, 0.28, 2.8, 25]}, "conductivity_over_relaxation_time_by_axis_1e18_per_ohm_m_s": {"a": {"300 K": [0.033, 0.33, 3.2, 27], "600 K": [0.031, 0.31, 3.0, 26], "900 K": [0.028, 0.28, 2.8, 25]}, "c": {"300 K": [0.034, 0.33, 3.2, 27], "600 K": [0.031, 0.31, 3.0, 26], "900 K": [0.029, 0.29, 2.8, 26]}}, "fermi_level_below_the_valence_band_top_eV": {"300 K": [-0.09, -0.03, 0.05, 0.24], "600 K": [-0.24, -0.12, 0.01, 0.23], "900 K": [-0.42, -0.24, -0.05, 0.2]}, "conductivity_mass_in_electron_masses": {"300 K": [0.84, 0.84, 0.87, 1.1], "600 K": [0.92, 0.92, 0.94, 1.1], "900 K": [0.99, 0.99, 1.0, 1.1]}, "seebeck_mass_in_electron_masses": {"300 K": [1.3, 1.3, 1.3, 1.7], "600 K": [1.4, 1.4, 1.4, 1.7], "900 K": [1.5, 1.5, 1.6, 1.8]}, "highest_power_factor_over_relaxation_time_1e10_W_per_m_K2_s": {"300 K": 7.4, "600 K": 25, "900 K": 47}, "doping_at_that_power_factor_per_cm3": {"300 K": 2e+20, "600 K": 1e+21, "900 K": 1e+21}, "seebeck_coefficient_at_that_power_factor_microvolt_per_K": {"300 K": 124, "600 K": 97, "900 K": 137}, "with_a_coefficient_of_at_least_100_microvolt_per_K": {"highest_power_factor_over_relaxation_time_1e10_W_per_m_K2_s": {"600 K": 25}, "doping_at_that_power_factor_per_cm3": {"600 K": 9e+20}, "seebeck_coefficient_at_that_power_factor_microvolt_per_K": {"600 K": 100}}, "gap_of_these_bands_eV": 2.11}, "ground_state": {"method": "r²SCAN+rVV10", "program": "dft", "energy_above_hull_meV_per_atom": 12, "magnetic_order": "none"}, "notes_on_the_results": {"notes": ["The bands are r²SCAN's, corrected by a fit to HSE06's own levels at 36 k-points. Near the edges the fit misses a point that is left out of it by about 1 meV, on average.", "The bands have a gap of 2.11 eV, against a gap of 1.67 eV in r²SCAN with spin–orbit coupling.", "Within 0.3 eV of their top, the valence bands have maxima at Γ (one valley, shared by 2 bands).", "The highest power factor is sought among the dopings of 10¹⁷ to 10²¹ per cm³ that give the coefficient the carriers' own sign, and leave the Fermi level within 0.5 eV of the gap. At 600 and 900 K it is still rising at one of those limits. At 600 K its coefficient is under 100 μV/K in size, so the carriers' own conduction of heat would leave a poor thermoelectric."], "on_the_method": {"known_error": "In our only tests with gaps over 1 eV in r²SCAN, on three oxides and TiCoSb, whose gaps reach 2.2 eV, it fell short of all 14 measured coefficients, typically by a third."}}, "run_times": {"this_property": ["r²SCAN single point, 2 runs (8 atoms): 6 s (4×4×4 k-mesh) and 14 s (200 k-points) on 4 vCPUs.", "r²SCAN single point with band energies, 2 runs (8 atoms, 4×4×4 k-mesh): 11 s (bands at 62 k-points) and 14 s (bands at 3 k-points) on 4 vCPUs (Intel Xeon).", "r²SCAN+SOC single point with band energies, 4 runs (8 atoms, 4×4×4 k-mesh): from 9 s (bands at 15 k-points) to 23 s (bands at 84 k-points) on 16 vCPUs (AMD EPYC), summing to 62 s.", "r²SCAN+SOC single point with band energies (8 atoms, 4×4×4 k-mesh, bands at 5 k-points): 27 s on 4 vCPUs (Intel Xeon 6975P-C).", "Gaussian-process model of a hybrid's correction to the bands, 3 runs: 1 s each on 4 vCPUs (Intel Xeon), summing to 3 s.", "HSE06+SOC single point with band energies, 2 runs (8 atoms, 16 k-points, light settings): 2.3 min (bands at 13 k-points) and 4.5 min (bands at 18 k-points) on 16 vCPUs.", "BoltzTraP2, band interpolation and Boltzmann transport (8 atoms, 14 bands, 141 irreducible k-points): 10 s on 4 vCPUs (Intel Xeon).", "BoltzTraP2, band interpolation and search for valleys (8 atoms, 14 bands, 141 irreducible k-points): 8 s on 4 vCPUs (Intel Xeon).", "Together these used 2.2 vCPU-hours."]}}